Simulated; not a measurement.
{"material": "A free film of β (C2/m) Ga2O3 with (100) faces, 6 layers of cations thick, in a 2×1 cell, at its crystal's own lattice, bare, doped with 1 × (1 Al for Ga) in the cell", "series": ["A free film of β (C2/m) Ga2O3 with (100) faces, 6 layers of cations thick, in a 2×1 cell, at its crystal's own lattice, bare, doped with 1 × (a dopant's neutral group) in the cell. What changes is the dopant."], "method": "Plane-wave PAW DFT in VASP 6.6.1, with static nuclei and a 600 eV cutoff, on a neutral periodic film of Ga23AlO36 with 14 Å of vacuum and a dipole correction. It was cut from the crystal's r²SCAN+rVV10 structure (indexed on a cell of 12.246, 3.042 and 5.813 Å at 90.0°, 103.8° and 90.0°), with a face of 6.084 × 5.813 Å at 90.0°. Energies are on a 3×3 k-mesh. Levels are on a 3×4 one with Γ, which can miss a band's edge, and so are HSE06's energies, as differences from r²SCAN+rVV10's. One-shot HSE06 is HSE06's energy and levels on r²SCAN+rVV10's orbitals, without self-consistency. There is no vibrational energy, substrate or electrode. The cell has 24 cation sites, 4 in each layer, so the dopants aren't dilute. At each depth the learned potential PET-MAD, with an electrostatic term of ours, searched their sites and surroundings, from the undoped film's r²SCAN+rVV10 structure. The dopants stay in the named layers of cations, or for an anion beside them, and anything that only balances their charge may lie about a layer further. The middle is only 2 layers under a face's, so it isn't the bulk. It is both central layers, which dopants may share, so the sign of the vacuum's step there can depend on which the search took. r²SCAN+rVV10 relaxed the lowest few, with every atom free and steps from PET-MAD, and the other functionals' values are single points on the lowest that keeps the phase, or failing that the lowest. For the solution energy the undoped film takes up 1 cation of corundum and gives off 1 cation of β-Ga2O3. By our own mark, a doped film keeps its phase if the bonds of the half of its cations that lie furthest from the dopants are, as vectors, within 0.16 Å of the undoped film's on average.", "known_errors": ["r²SCAN+rVV10's segregation energies, against 4 estimated from annealed surfaces (Y in ZrO2 and Al2O3, Ca in MgO and Mg in Al2O3): 143% off on average (our mark is 50%), and 3 are too large in size; 4 of 4 have the right sign. This missed our marks. Their trends across dopants, and the solution energies, are unchecked.", "The crystals' ionisation energies in HSE06, one-shot or self-consistent, against 9 from photoemission on oxides and GaN: 7% off on average (our mark is 10%), and 3 are too large in size; the changes between them are 71% off (mark 50%), and 24 of 27 go the right way. This missed our marks.", "A search with twice the effort, from another seed, found a lower form, by over 0.05 eV a cell, in 3 of 35 of the dopants' depths that keep their phase. The largest gain was 1.05 eV a cell, or 70% of their mean solution energy.", "In PBEsol, Quantum ESPRESSO's energies for each area differ from VASP's by 1.1% on average, in 82 of our bare films.", "On average over the 11 of our bare Ga2O3 films that had both, one-shot HSE06 differs from self-consistent HSE06 by 0.3% in the energy for each area, +0.09 eV (+1.2%) in the ionisation energy and +0.02 eV (+0.5%) in the gap.", "A dopant's own empty level may be further off. One-shot gaps are wider than self-consistent ones by 10% in TiO2, 32% in CeO2, and within 5% of them in our other compounds that had both.", "A doped film often has several nearly tied forms, and which is lowest can change the vacuum's step by 1 eV, or as much as its whole size."], "thickness_at_the_crystal's_density_nm": 1.78, "segregation_energy_eV_per_Al": {"about": "The film's energy with the dopants there, over that with them in its middle.", "in the top layer": {"r²SCAN+rVV10": 0.168, "r²SCAN": 0.179, "PBEsol": 0.286, "LDA": 0.284, "one-shot HSE06": 0.227, "methods_agree_on_the_sign": "yes"}, "in the second layer": {"r²SCAN+rVV10": 0.006, "r²SCAN": 0.0, "PBEsol": 0.126, "LDA": 0.135, "one-shot HSE06": 0.044, "methods_agree_on_the_sign": "too close to tell"}}, "about_the_edges": "Against the vacuum beside each face. The film's own edges are its last filled and first empty levels, wherever in the film they lie.", "the_undoped_film's_own_edges_eV": {"r²SCAN+rVV10": {"top": {"ionisation_energy": 7.34, "electron_affinity": 4.44}, "bottom": {"ionisation_energy": 7.34, "electron_affinity": 4.44}, "gap": 2.9}, "one-shot HSE06": {"top": {"ionisation_energy": 8.18, "electron_affinity": 4.12}, "bottom": {"ionisation_energy": 8.18, "electron_affinity": 4.12}, "gap": 4.05}}, "about_the_sites": "Coordinations are Hoppe's effective ones, with their weighted bond lengths, and charges are Bader's.", "with_the_dopants": {"in the top layer": {"search": "PET-MAD relaxed 176 starts, of which 0 left the phase, and r²SCAN+rVV10 relaxed 2. Of PET-MAD's starts, 2 came from the forms that like dopants or hosts take. The others ended +0.07 eV from this one.", "r²SCAN+rVV10_change_in_the_bonds_far_from_them_A": 0.0, "that_change_in_each_layer_from_the_top_A": [0.04, 0.02, 0.01, 0.0, 0.0, 0.0], "solution_energy_eV_per_Al": {"r²SCAN+rVV10": 0.274, "r²SCAN": 0.257, "PBEsol": 0.339, "LDA": 0.4, "one-shot HSE06": 0.282, "methods_agree_on_the_sign": "yes"}, "change_from_the_undoped_film_in_the_top's_vacuum_over_the_bottom's_eV": {"r²SCAN+rVV10": -0.05, "r²SCAN": -0.05, "PBEsol": -0.05, "LDA": -0.05}, "the_film's_own_edges_eV": {"r²SCAN+rVV10": {"top": {"ionisation_energy": 7.3, "electron_affinity": 4.34}, "bottom": {"ionisation_energy": 7.35, "electron_affinity": 4.39}, "gap": 2.95}, "one-shot HSE06": {"top": {"ionisation_energy": 8.13, "electron_affinity": 4.03}, "bottom": {"ionisation_energy": 8.18, "electron_affinity": 4.08}, "gap": 4.1}}, "r²SCAN+rVV10_sites": [{"what": "Al", "depth_under_the_top_layer_A": 0.31, "coordination": 4.0, "bond_A": 1.794, "bader_charge_e": 2.48}]}, "in the second layer": {"search": "PET-MAD relaxed 175 starts, of which 0 left the phase, and r²SCAN+rVV10 relaxed 2. Of PET-MAD's starts, 1 came from the forms that like dopants or hosts take. The others ended +0.01 eV from this one.", "r²SCAN+rVV10_change_in_the_bonds_far_from_them_A": 0.0, "that_change_in_each_layer_from_the_top_A": [0.02, 0.04, 0.01, 0.0, 0.0, 0.0], "solution_energy_eV_per_Al": {"r²SCAN+rVV10": 0.113, "r²SCAN": 0.078, "PBEsol": 0.179, "LDA": 0.251, "one-shot HSE06": 0.099, "methods_agree_on_the_sign": "yes"}, "change_from_the_undoped_film_in_the_top's_vacuum_over_the_bottom's_eV": {"r²SCAN+rVV10": 0.0, "r²SCAN": 0.0, "PBEsol": 0.0, "LDA": 0.0}, "the_film's_own_edges_eV": {"r²SCAN+rVV10": {"top": {"ionisation_energy": 7.35, "electron_affinity": 4.39}, "bottom": {"ionisation_energy": 7.35, "electron_affinity": 4.39}, "gap": 2.96}, "one-shot HSE06": {"top": {"ionisation_energy": 8.18, "electron_affinity": 4.08}, "bottom": {"ionisation_energy": 8.19, "electron_affinity": 4.08}, "gap": 4.11}}, "r²SCAN+rVV10_sites": [{"what": "Al", "depth_under_the_top_layer_A": 2.59, "coordination": 4.0, "bond_A": 1.771, "bader_charge_e": 2.49}]}, "in the middle": {"search": "PET-MAD relaxed 175 starts, of which 0 left the phase, and r²SCAN+rVV10 relaxed 2. Of PET-MAD's starts, 1 came from the forms that like dopants or hosts take. The others ended +0.08 eV from this one.", "r²SCAN+rVV10_change_in_the_bonds_far_from_them_A": 0.0, "that_change_in_each_layer_from_the_top_A": [0.0, 0.01, 0.01, 0.05, 0.02, 0.0], "solution_energy_eV_per_Al": {"r²SCAN+rVV10": 0.106, "r²SCAN": 0.078, "PBEsol": 0.053, "LDA": 0.116, "one-shot HSE06": 0.055, "methods_agree_on_the_sign": "yes"}, "change_from_the_undoped_film_in_the_top's_vacuum_over_the_bottom's_eV": {"r²SCAN+rVV10": 0.12, "r²SCAN": 0.12, "PBEsol": 0.1, "LDA": 0.1}, "the_film's_own_edges_eV": {"r²SCAN+rVV10": {"top": {"ionisation_energy": 7.34, "electron_affinity": 4.44}, "bottom": {"ionisation_energy": 7.22, "electron_affinity": 4.32}, "gap": 2.9}, "one-shot HSE06": {"top": {"ionisation_energy": 8.18, "electron_affinity": 4.13}, "bottom": {"ionisation_energy": 8.06, "electron_affinity": 4.01}, "gap": 4.05}}, "r²SCAN+rVV10_sites": [{"what": "Al", "depth_under_the_top_layer_A": 9.23, "coordination": 5.9, "bond_A": 1.925, "bader_charge_e": 2.53}]}}, "r²SCAN+rVV10_structure_with_the_dopants_in_the_middle": {"cell_A": [[6.084, 0.0, 0.0], [0.0, 5.813, 0.0], [0.0, 0.0, 29.9]], "fractional_positions": {"O": "0.7486 0.7073 0.7653; 0.2486 0.7073 0.7653; 0.7486 0.2754 0.7648; 0.2486 0.2754 0.7647; 0.9984 0.9889 0.7002; 0.4985 0.9889 0.7002; 0.4983 0.4955 0.6929; 0.9980 0.4955 0.6929; 0.7479 0.2121 0.6304; 0.2479 0.2121 0.6303; 0.2475 0.7693 0.6286; 0.7475 0.7692 0.6283; 0.9971 0.9690 0.5672; 0.4967 0.9689 0.5672; 0.4964 0.5213 0.5652; 0.9968 0.5213 0.5652; 0.7459 0.2389 0.5013; 0.2459 0.2405 0.4996; 0.2458 0.7523 0.4977; 0.7457 0.7493 0.4966; 0.0044 0.4636 0.4340; 0.4862 0.4636 0.4340; 0.0027 0.0264 0.4322; 0.4869 0.0264 0.4322; 0.2442 0.2248 0.3726; 0.7442 0.2230 0.3712; 0.7436 0.7799 0.3704; 0.2435 0.7810 0.3692; 0.4928 0.4963 0.3071; 0.9936 0.4963 0.3071; 0.4929 0.0033 0.2998; 0.9927 0.0032 0.2998; 0.7428 0.7165 0.2354; 0.2428 0.7163 0.2352; 0.2427 0.2844 0.2347; 0.7427 0.2848 0.2347", "Ga": "0.4987 0.4918 0.7563; 0.9986 0.4918 0.7563; 0.7485 0.9906 0.7358; 0.2486 0.9905 0.7358; 0.2482 0.4900 0.6588; 0.7482 0.4905 0.6586; 0.9977 0.0054 0.6350; 0.4981 0.0054 0.6350; 0.2467 0.7321 0.5617; 0.7467 0.7319 0.5612; 0.4937 0.2450 0.5354; 0.9982 0.2450 0.5354; 0.9979 0.7446 0.4624; 0.4935 0.7446 0.4624; 0.7451 0.2620 0.4376; 0.4930 0.9882 0.3650; 0.9943 0.9882 0.3650; 0.2432 0.5010 0.3417; 0.7431 0.5033 0.3412; 0.2427 0.0009 0.2642; 0.7427 0.0016 0.2642; 0.9928 0.5000 0.2437; 0.4925 0.5000 0.2437", "Al": "0.2451 0.2558 0.4374"}}, "run_times": ["a crystal's r²SCAN+rVV10 relaxation in VASP, with steps from PET-MAD, 2 runs (10 atoms): 281 to 616 s each on 16 vCPUs (AMD EPYC).", "a search of the faces with the learned potential PET-MAD, 4 runs (30 to 60 atoms): 108 to 244 s each on 16 vCPUs (AMD EPYC).", "a film's r²SCAN+rVV10 relaxation in VASP, with steps from PET-MAD (30 atoms): 714 s on 16 vCPUs (Intel Xeon).", "a film's r²SCAN+rVV10 relaxation in VASP, with steps from PET-MAD, 7 runs (60 atoms): 1,019 to 15,160 s each on 32 vCPUs (AMD EPYC, Intel Xeon).", "a search of the dopants' sites with the learned potential PET-MAD, 6 runs (60 atoms): 57 to 115 s each on 32 vCPUs (AMD EPYC, Intel Xeon).", "a search of the dopants' sites with the learned potential PET-MAD, 3 runs (60 atoms): 21 to 61 s each on 8 vCPUs (AMD EPYC).", "a film's single points in VASP, in r²SCAN+rVV10, r²SCAN, PBEsol and the LDA, with Bader's charges by critic2, 4 runs (60 atoms): 1,020 to 1,511 s each on 32 vCPUs (AMD EPYC, Intel Xeon).", "a film's one-shot HSE06 single point in VASP, after one in r²SCAN+rVV10, 4 runs (60 atoms): 1,434 to 2,322 s each on 32 vCPUs (AMD EPYC).", "a crystal's single points in VASP, in r²SCAN+rVV10, r²SCAN, PBEsol and the LDA, with Bader's charges by critic2, 3 runs (10 to 20 atoms): 208 to 349 s each on 16 vCPUs (AMD EPYC, Intel Xeon).", "a crystal's one-shot HSE06 single point in VASP, after one in r²SCAN+rVV10, 3 runs (10 to 20 atoms): 168 to 770 s each on 16 vCPUs (AMD EPYC)."]}